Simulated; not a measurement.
{"formula": "Ca2Pd3", "space_group": "Immm", "property": "electric field gradients and quadrupole couplings", "method": {"name": "r²SCAN", "program": "our DFT code", "known_error": "In our tests on 74 crystals, 83 quadrupole couplings of various elements lay typically 10% from the measured ones, and within 25% four times in five, though small ones can be far off."}, "notes": ["The gradients are for atoms at rest. Vzz is the tensor's principal value of largest size. A coupling is the size of eQVzz/h, for the isotope's tabulated quadrupole moment Q (Stone, IAEA, INDC(NDS)-0833, 2021). A site's number counts its element's sites in the structure's order."], "caution": "Some of these results are doubtful; see the notes after them.", "structure": {"cell": {"a": 4.513, "b": 5.5, "c": 8.437}, "sites": [["Ca", "4i", 0, 0, 0.3002], ["Pd", "2b", 0, 0.5, 0.5], ["Pd", "4g", 0, 0.2594, 0]], "relaxed_in": "r²SCAN", "starting_structure": "a calculated one from the Alexandria database"}, "values": {"sites": {"Ca": {"Vzz_1e21_V_per_m2": -2.09, "asymmetry": 0.35, "Vzz_axis": "along c", "isotope": "43Ca", "quadrupole_coupling_size_MHz": 2.06, "highest_NQR_line_MHz": 0.436}, "Pd1": {"Vzz_1e21_V_per_m2": 6.24, "asymmetry": 0.76, "isotope": "105Pd", "quadrupole_coupling_size_MHz": 99.6, "highest_NQR_line_MHz": 27.4}, "Pd2": {"Vzz_1e21_V_per_m2": 11.0, "asymmetry": 0.48, "isotope": "105Pd", "quadrupole_coupling_size_MHz": 176, "highest_NQR_line_MHz": 50.6}}}, "ground_state": {"method": "r²SCAN", "program": "our DFT code", "energy_above_hull_meV_per_atom": 7, "magnetic_order": "none"}, "notes_on_the_results": {"notes": ["The gradient at Pd1 and Pd2 is what is left of large parts that cancel. In our repeats of gradients over 0.3 × 10²¹ V/m² that passed our other checks, our DFT code's and VASP's sizes differed by over a quarter at 3 of 36 sites of Pd and 12 of 55 of Pt.", "At Pd1 and Pd2, a coarser mesh of k-points may change the gradient by up to a quarter, or by 0.04 × 10²¹ V/m² where it is small."]}, "run_times": {"this_property": ["Our DFT code, r²SCAN single point with electric field gradients (5 atoms, 3,888 k-points): 15 s on 16 vCPUs (AMD EPYC).", "Our DFT code, r²SCAN single point with electric field gradients (5 atoms, 1,944 k-points): 22 s on 4 vCPUs (AMD EPYC).", "Together these used 5.5 vCPU-minutes."]}}